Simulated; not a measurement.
{"property": "adsorption energy", "adsorbate": "TiCl4", "adsorbate_name": "titanium tetrachloride", "adsorbate_formula": "Cl4Ti", "surface": "bare Nb(110)", "series": ["Adsorption of the compounds MCl4 on bare Nb(110), changing the central atom M", "Adsorption of TiCl4 on the close-packed faces of bare metals, changing the metal"], "definition": "The energy of the slab with one adsorbate, less those of the relaxed clean slab and the free adsorbate, so that a negative one means binding. It has no zero-point, thermal or spin–orbit term.", "method": "Plane-wave PAW DFT, with a dipole correction and Gaussian smearing of 0.2 eV, extrapolated to none. r²SCAN+rVV10 relaxed the slabs at a cutoff of 570 eV with a Γ-centred 3×3 mesh. rev-vdW-DF2 and vdW-DF2 each relaxed the lowest structure and its references again, with no search of its own (so a looser form may be lower in it) and with the slab scaled to its own lattice, at 510 eV (570 for vdW-DF2). The free adsorbate is in a box, at Γ with 0.01 eV of smearing. The DFT code's cutoffs are the middle of a smooth edge, and its single points have its search for lower electronic states. The slab's runs have no spin, and that with the adsorbate was tested for a magnetic state.", "slab": "The slab was cut from the bulk crystal, with 4 atomic layers. The lowest 2 are held at the bulk's places. Its cell has 64 Nb, and one adsorbate on one side, which is 0.81 per nm².", "search": "The learned potential PET-MAD with D3 and another learned potential proposed poses from 208 starts and 48 further moves. DFT took a few steps in 10 trials, and went on to relax 3. The search was for the whole molecule, and didn't look for its reactions, whose products may lie much lower. Starts were put in contact, so a barrier may lie between the gas and a structure here.", "known_errors": "Against 16 measured energies of NH₃ and small organic molecules on Cu, Ag, Au and Pt, r²SCAN+rVV10 failed our check. It missed them by 0.22 eV on average (31% of their mean), always binding too strongly, and changes between like cases by 0.22 eV (42%). The other methods' errors in the energies were 11% in rev-vdW-DF2, 34% in vdW-DF2 and 55% in RPBE (4 cases). None of those adsorbates had Cl or Ti. Against the RPA on its own structures, on Cu, Ru, Mo and TiN, r²SCAN+rVV10 bound molecules more strongly by 0.42 eV on average (44%, in 38 cases), and atoms and radicals by 0.45 eV (12%, in 17). rev-vdW-DF2 did so by 21% and 13%. In 70 random cases, two searches that were at least as thorough as this one differed by over 0.05 eV in five (by up to 1.2 eV, or about 50%), and in a sixth only one of them found a minimum with the molecule whole. So a lower structure is missed in a few per cent or more. In 25 cases, 1.3 to 2 times the area moved the energy by 0.02 eV on average (1%), and 0.19 at most. On ten metallic faces two more held layers moved CO's and O's energies by 0.06 eV on average (2%), and by 0.13 at most.", "adsorption_energy_eV": {"r²SCAN+rVV10": -5.0, "rev-vdW-DF2": -4.31, "vdW-DF2": -2.78}, "agreement": "The 3 functionals agree on the sign. They span 2.22 eV, or 44% of r²SCAN+rVV10's value.", "log10_of_the_desorption_rate_per_s": {"about": "Only an estimate, which takes the binding energy for the barrier. Its prefactor of 1e16 per second is assumed, and could be off by two or three powers of ten. Each 0.1 eV of error in the energy is about another, and r²SCAN+rVV10 mostly binds too strongly, so the true rate is probably higher, and may lie outside the range. A reaction may come first.", "150 °C": {"r²SCAN+rVV10": -44, "range_over_the_functionals": [-44, -17]}, "300 °C": {"r²SCAN+rVV10": -28, "range_over_the_functionals": [-28, -8]}}, "in_r²SCAN+rVV10": {"geometry": {"about": "A bond here is a distance within 0.4 Å of the sum of two covalent radii, or 0.3 Å with H.", "binding": "Its Ti is bonded to 4 Nb of the surface; 4 of its Cl are each bonded to 3 Nb of the surface.", "bonds_to_the_surface": {"adsorbate Ti (which had bonds to 4 Cl) to surface Nb": {"ang": [2.6, 2.6, 3.1, 3.1], "bond_index_ICOBI": [0.79, 0.79, 0.27, 0.27]}, "adsorbate Cl (which had bonds to 1 Ti) to surface Nb": {"ang": [2.67, 2.67, 2.67, 2.67, 2.67, 2.67, 2.67, 2.67, 2.7, 2.7, 2.7, 2.7], "bond_index_ICOBI": [0.23, 0.23, 0.23, 0.23, 0.24, 0.24, 0.24, 0.24, 0.2, 0.2, 0.2, 0.2]}}, "height_of_its_lowest_Ti_over_the_outermost_Nb_ang": 1.97, "its_most_changed_bonds_free_and_adsorbed_ang": {"Ti–Cl": [[2.172, 2.474], [2.172, 2.473], [2.172, 2.473], [2.172, 2.473]]}, "largest_move_in_the_slab_but_for_H_ang": {"Nb": 0.16}, "shortest_distance_to_its_periodic_images_ang": 6.56}, "parts_of_the_energy_eV": {"straining_the_slab": 0.32, "straining_the_adsorbate": 3.82, "joining_the_two_in_those_shapes": -9.14}, "rVV10's_term_within_the_whole_eV": -0.78, "bader_charges_e": {"net_on_the_adsorbate's_atoms": -1.99, "at_its_closest_bonds_before_and_after": {"adsorbate Ti (which had bonds to 4 Cl)": [2.03, 1.07], "adsorbate Cl (which had bonds to 1 Ti)": [-0.51, -0.77], "surface Nb": [-0.11, 0.23]}}, "dipole_of_the_free_adsorbate_debye": 0.0, "work_function_clean_and_covered_eV": [4.67, 3.9], "d_band_centre_of_the_clean_site_from_the_fermi_level_eV": {"Nb": 0.98}, "vibrations": {"about": "Harmonic and unscaled. The slab is fixed but for atoms bonded to the adsorbate (unless 6.5 or more times as heavy as their partner), so some modes are partly the slab's. The zero-point change is with all of it fixed. The adsorbed list has only modes with over 12% of their kinetic energy on the adsorbate. Modes against the surface are rough, and those under 100 cm⁻¹ aren't listed.", "free_per_cm": [505, 502, 502, 384, 133, 133, 133, 113, 113], "adsorbed_per_cm": [292, 286, 275, 236, 224, 218, 209, 208, 195, 193, 186, 179, 177, 176, 173, 167, 166, 161, 150, 147, 142, 137, 134, 133, 132, 124, 110, 108, 101], "change_of_zero_point_energy_on_adsorption_eV": 0.02}, "other_relaxed_structures": [{"binding": "Its Ti is bonded to 3 Nb of the surface; 2 of its Cl are each bonded to 3 Nb of the surface; 2 of its Cl are each bonded to 2 Nb of the surface.", "closest_bonds": ["adsorbate Ti (which had bonds to 4 Cl) to surface Nb, 2.36 Å", "adsorbate Ti (which had bonds to 4 Cl) to surface Nb, 2.99 Å"], "energy_from_the_same_zero_eV": -4.63}, {"binding": "It is split into Cl3Ti (bonded to the surface's Nb) and Cl (bonded to the surface's Nb). Within the adsorbate 1 Ti–Cl bond opened.", "energy_from_the_same_zero_eV": -4.74}], "structure": {"about": "In Å, from the slab's nearest atom, with z along the outward normal.", "cell_ang": [[11.411, 0.0, 0.0], [-3.804, 10.758, 0.0], [0.0, 0.0, 28.0]], "adsorbate": ["Ti -0.98 -1.39 1.97", "Cl 1.46 -1.03 2.02", "Cl -3.43 -1.75 2.02", "Cl -0.50 -3.81 2.02", "Cl -1.46 1.04 2.02"], "nearest_atoms_of_the_slab": ["Nb 0.00 0.00 0.00", "Nb -1.97 -2.78 0.00", "Nb -0.99 2.70 -0.01", "Nb -0.97 -5.48 -0.01", "Nb -4.85 -2.74 -0.01", "Nb 2.88 -0.04 -0.01", "Nb -2.98 0.03 0.07", "Nb 1.02 -2.80 0.07", "Nb -3.94 2.73 -0.01", "Nb 1.98 -5.51 -0.01", "Nb -5.85 0.03 -0.01", "Nb 3.89 -2.80 -0.01"]}}, "as_the_other_functionals_relaxed_it": {"rev-vdW-DF2": {"lattice_longer_by_percent": 0.0, "bond_from_its_Ti_to_Nb_ang": 2.61}, "vdW-DF2": {"lattice_longer_by_percent": 2.6, "bond_from_its_Ti_to_Nb_ang": 2.69}}, "orbital_levels_from_the_vacuum_eV": {"about": "An empty level within 1.2 eV of the vacuum is left out.", "r²SCAN+rVV10": {"free_adsorbate": {"highest_filled": -8.6, "lowest_empty": -4.53}}}, "runs_below": "They are those on the slab with its adsorbate, and any that ran out of memory. The references' had like inputs, and are left out with their warnings. The first steps were stopped after six on purpose, which the DFT code can call a failure.", "run_times": ["relaxations with a learned potential, and not DFT (69 atoms): 21 s on one shared H100.", "search for poses with the learned potential PET-MAD-S 1.6.0 and D3 (69 atoms): 667 s on 16 vCPUs (Intel Xeon).", "r²SCAN+rVV10 first steps from several poses in the DFT code, 3 runs (69 atoms): 858 to 1,765 s each on 8 vCPUs (AMD EPYC).", "r²SCAN+rVV10 relaxation (69 atoms): 722 s on 8 vCPUs (AMD EPYC).", "r²SCAN+rVV10 forces at displaced structures, for vibrations, in the DFT code (69 atoms): 13,609 s on 8 vCPUs (AMD EPYC).", "r²SCAN+rVV10 single point, 3 runs (69 atoms): 200 to 1,376 s each on 16 vCPUs (AMD EPYC, Intel Xeon).", "rev-vdW-DF2 relaxation (69 atoms): 160 s on 8 vCPUs (AMD EPYC).", "rev-vdW-DF2 single point (69 atoms): 58 s on 16 vCPUs (AMD EPYC).", "run in the DFT code that needed more memory: 160 s on 8 vCPUs (AMD EPYC).", "vdW-DF2 relaxation (69 atoms): 187 s on 16 vCPUs (AMD EPYC).", "vdW-DF2 single point (69 atoms): 104 s on 16 vCPUs (AMD EPYC)."]}